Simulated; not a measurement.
{"formula": "Hg4TeS3", "space_group": "Pmn2_1", "property": "Bader charges", "method": {"name": "r²SCAN+rVV10, with Bader's analysis of the density", "program": "our DFT code", "known_error": "In our tests on over 100 crystals, our DFT code's and VASP's mean charges of an element differed by 0.01 e in the median, and by about 0.3 e at most, in perchlorates, where our DFT code's match a calculation with all the electrons."}, "notes": ["A Bader charge is not an oxidation state: in a salt it's usually smaller, and in an alloy it also counts how the atoms share the space.", "Our own script averages the atoms' charges, and gives any maximum of the density on a bond between two like atoms of a non-metal or metalloid to those atoms.", "Electrons between the atoms, as in an electride, count as an atom's unless the density has a maximum there.", "The values leave out spin–orbit coupling."], "caution": "The crystal's structure or ground state is in some doubt; see the notes after the results.", "structure": {"cell": {"a": 8.534, "b": 7.395, "c": 7.014}, "sites": [["Hg", "2a", 0, 0.1493, 0], ["Hg", "2a", 0, 0.8071, 0.4663], ["Hg", "4b", 0.2368, 0.656, 0.9555], ["Te", "2a", 0, 0.1641, 0.5985], ["S", "2a", 0, 0.8191, 0.0993], ["S", "4b", 0.2459, 0.3345, 0.0929]], "relaxed_in": "r²SCAN+rVV10", "starting_structure": "a calculated one from the Alexandria database"}, "values": {"mean_charges_e": {"Hg": 0.49, "Te": -0.17, "S": -0.6}, "mean_basin_volumes_Å3": {"Hg": 26.2, "Te": 37.6, "S": 26.3}}, "ground_state": {"method": "r²SCAN+rVV10", "program": "our DFT code", "energy_above_hull_meV_per_atom": 46, "magnetic_order": "none"}, "notes_on_the_results": {"notes": ["The remaining notes are on the crystal's structure and ground state.", "The ground state's bands, in r²SCAN+rVV10, touch or overlap only slightly, and that functional can close a real gap."]}, "run_times": {"this_property": ["Our DFT code, r²SCAN+rVV10 single point with Bader charges (16 atoms, 200 k-points): 29 s on 16 vCPUs (AMD EPYC)."]}}